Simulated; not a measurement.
{"formula": "CuInS2", "space_group": "I-42d", "property": "refractive index and optical absorption", "method": {"name": "r²SCAN by independent particles, moved to HSE06's gap, without excitons, local fields, phonons or spin–orbit coupling", "program": "dft", "known_error": "In our tests on 54 crystals with direct gaps over 1.2 eV, it missed the refractive index measured below the gap by 3% on average, while Abbe numbers were about a quarter too high, and absorption near the edge was often only half the measured."}, "notes": ["The onsets share the error of HSE06's gap. In our tests on 80 compounds of Cu or Ag, HSE06 missed the measured gap by 0.35 eV on average, and was usually too narrow.", "The remaining notes are on the crystal's structure and ground state.", "r²SCAN puts Cu's and Ag's filled d levels too high, so such a compound's gap is typically 0.6 to 1.1 eV too narrow, and can close."], "caution": "Some of these results are doubtful; see the notes after them.", "structure": {"cell": {"a": 5.521, "c": 11.132}, "sites": [["Cu", "4a", 0, 0, 0], ["In", "4b", 0, 0, 0.5], ["S", "8d", 0.2217, 0.25, 0.125]], "relaxed_in": "r²SCAN", "starting_structure": "a measured one from the Crystallography Open Database"}, "values": {"refractive_index_at_long_wavelengths": 2.74, "electronic_permittivity": 7.49, "refractive_index_at_589_nm": 2.85, "refractive_index_at_589_nm_by_polarisation": {"across c": 2.88, "along c": 2.81}, "birefringence_at_long_wavelengths": 0.049, "birefringence_at_589_nm": 0.067, "abbe_number": null, "onset_of_direct_absorption_at_1_per_μm_eV": 1.21, "onset_above_band_gap_eV": 0.02, "onset_of_direct_absorption_at_10_per_μm_eV": 2.4, "direct_absorption_at_589_nm_per_μm": 8.1, "efficiency_of_an_ideal_solar_cell_0.5_μm_thick_by_direct_absorption_percent": 32.5}, "measured": ["Measured: electronic permittivity 6.3 (chalcopyrite, from refractive index squared).", "Measured: refractive index 2.6 (chalcopyrite).", "Measured: refractive index 2.5366 (at 10000 nm, in the basal plane).", "Measured: refractive index 2.5918 (at 2000 nm, along c).", "Measured: refractive index 2.7907 (at 900 nm, in the basal plane).", "Measured: refractive index 2.5225 (at 10000 nm, along c).", "Measured: size of the birefringence 0.0082 (ne < no)."], "ground_state": {"method": "r²SCAN", "program": "dft", "energy_above_hull_meV_per_atom": 0, "magnetic_order": "none"}, "notes_on_the_results": {"notes": ["Every transition is moved up by 0.84 eV, which makes the least direct gap 1.20 eV, as in HSE06. That is also its band gap.", "The transition across r²SCAN's least direct gap, at Γ, is allowed: its Kane energy 2|p|²/m is 4.1 eV, as a mean over polarisations (4.3 across c and 3.7 along c). That is summed over the 3 transitions within about 0.03 eV of the lowest.", "The polarisations' onsets lie close together: their spread, from where one reaches 1 per μm to where all do, is 0.01 eV.", "Up to 8 eV, the mean ε₂, smoothed, has peaks of 5.2 at 3.1 eV, 6.1 at 5.1 eV and 9.3 at 6.2 eV.", "Light of 589 nm lies above the direct gap, so the index there is the real part of a complex one, which we haven't tested and which can change fast with the wavelength. The mean index rises by 0.0673 from 656 to 486 nm, for an Abbe number of 27.6, which doesn't count, since the crystal absorbs at or near those wavelengths.", "Sunlight (AM1.5G) offers 40.2 mA/cm² above the band gap of 1.20 eV, of which a film 500 nm thick on a mirror, with no reflection at its front, absorbs 39.1. With only the radiative loss of a perfect absorber with that gap, a film's efficiency would be 32.5%. That is as uncertain as the absorption near the edge.", "The shift exceeds the gap that it corrects, so the strength of the absorption near the edge is uncertain."]}, "run_times": {"this_property": ["HSE06 single point (8 atoms, 5×5×5 k-mesh): 29 s on 16 vCPUs (AMD EPYC).", "r²SCAN single point with independent-particle optics, 2 runs (8 atoms, 200 k-points): 14 s (1 k-point for the optics, 11 empty bands) and 3.4 min (33 empty bands) on 4 vCPUs.", "Together these used 22 vCPU-minutes."]}}